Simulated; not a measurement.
{"formula": "Ag3SbS4", "space_group": "Pmn2_1", "property": "lattice thermal conductivity", "of": {"temperature_K": 300}, "method": {"name": "the phonons' Boltzmann equation with three-phonon, four-phonon and isotope scattering, and wave-like tunnelling between branches, on forces from r²SCAN", "program": "The DFT code, phono3py 4.13 and FourPhonon 1.3, with our own scripts for the force constants", "known_error": "In our tests near 300 K, some in PBEsol, crystals that were too anharmonic for this method or had imaginary modes came out at 0.3 to 4 times the measured value."}, "notes": ["The crystal is taken as perfectly ordered, and any mixing of its elements on one kind of site, as in a solid solution, would usually lower the conductivity, and greatly if their masses differ widely.", "An element's sites are numbered in the order in which the structure lists them.", "Wavevectors q are in the reciprocal axes of the conventional cell.", "The values leave out spin–orbit coupling.", "The remaining notes are on the crystal's structure and ground state.", "r²SCAN puts Cu's and Ag's filled d levels too high, so such a compound's gap is typically 0.6 to 1.1 eV too narrow, and can close."], "caution": "Some of these results are doubtful; see the notes after them.", "structure": {"cell": {"a": 8.063, "b": 7.106, "c": 6.762}, "sites": [["Ag", "2a", 0, 0.1532, 0], ["Ag", "4b", 0.2424, 0.3209, 0.4792], ["Sb", "2a", 0, 0.8233, 0.4928], ["S", "2a", 0, 0.1339, 0.6206], ["S", "2a", 0, 0.8206, 0.1428], ["S", "4b", 0.2404, 0.6618, 0.6065]], "relaxed_in": "r²SCAN", "starting_structure": "a calculated one from the Open Quantum Materials Database"}, "values": {"conductivity_W_per_m_K": null}, "ground_state": {"method": "r²SCAN", "program": "dft", "energy_above_hull_meV_per_atom": 9, "magnetic_order": "none"}, "notes_on_the_results": {"notes": ["The conductivity isn't settled, since at 300 K the calculated widths of its phonons are on average 8.9% of their frequencies, and we trust this perturbation theory only up to 8%. Without four-phonon scattering, whose calculated rates are unsure once they are so high, the mean width would be 5.8%. The fitted force constants give no imaginary phonon.", "The solution itself came to 0.35 W/(m K), as a mean over directions. That and the figures below may be far off, and count as no values. In our tests, crystals that were too anharmonic mostly came out at 0.4 to 0.9 times their measured conductivities, but CuI at 4 times. The force constants were fitted to the forces in 86 randomly displaced supercells, with Born charges found by perturbation theory with r²SCAN.", "By direction, the solution came to 0.36 W/(m K) along a, 0.30 along b and 0.38 along c.", "The heat capacity is 1.60 MJ/(m³ K). In displacements as large as classical thermal motion's, the cubic forces are 26% of the harmonic ones. The strongest bonds set that figure, which says little of a loosely held atom. Over all the modes, most of which carry little heat, the phonons' widths are on average 8.9% of their frequencies, and would be 5.8% without four-phonon scattering. Four-phonon collisions make 31% of the scattering of those that carry the heat.", "Half of the heat is carried by phonons below 20 cm⁻¹, and nine tenths below 80, in a spectrum that reaches 366 and whose widest gap runs from 241 to 325. Half is carried by free paths of over 10 nm, in modes that hold 0.38% of the heat capacity. Half is carried by phonons that are faster than 1.3 km/s, and half by those that live longer than 7.0 ps. These medians follow whichever modes still carry the heat, so more scattering can raise them.", "By frequency, in steps of 25 cm⁻¹ from zero, the shares of the heat are 64, 16, 8, 3, 2, 0, 0, 1 and 1%, with 4% above 225. By branch, counted from the lowest at each wavevector, the first 6 carry 24, 34, 7, 1, 1 and 1%, and the other 42 together 33%.", "These are the 8 modes with the largest shares of the heat on this mesh of 441 wavevectors, each with its number of equivalent wavevectors, its frequency, speed and lifetime, and their joint share: branch 2 at q = (0, 1/7, 1/9), ×4, 15 cm⁻¹, 1.8 km/s, 19 ps, 4.9%; branch 2 at q = (1/7, 0, 0), ×2, 9 cm⁻¹, 1.5 km/s, 49 ps, 4.6%; branch 2 at q = (1/7, 0, 1/9), ×4, 15 cm⁻¹, 1.7 km/s, 20 ps, 4.1%; branch 3 at q = (0, 1/7, 0), ×2, 24 cm⁻¹, 3.3 km/s, 7.0 ps, 3.9%; branch 2 at q = (1/7, 1/7, 1/9), ×8, 16 cm⁻¹, 1.5 km/s, 10 ps, 3.3%; branch 1 at q = (0, 1/7, 0), ×2, 10 cm⁻¹, 1.4 km/s, 32 ps, 2.9%; branch 2 at q = (0, 0, 1/9), ×2, 8 cm⁻¹, 1.3 km/s, 42 ps, 2.8%; branch 2 at q = (1/7, 1/7, 0), ×4, 13 cm⁻¹, 1.3 km/s, 19 ps, 2.6%. The modes nearest Γ also stand for the longer waves that the mesh misses, so their shares, and those of the lowest frequencies, depend on the mesh. The four-phonon rates are sampled at random, so the lifetime and share of a mode that is scattered mostly that way can be far off.", "It would be 36% higher without four-phonon scattering, the same with one isotope of each element, and the same by relaxation times, which treat every collision as resisting the flow. Tunnelling between modes gives 41% of it, or 0.14 W/(m K), which is left out of the shares of the heat above. Our own correction for the longest sound waves, which phono3py's mesh samples poorly, gives 11% of the conductivity. In grains of 100 nm, whose walls scatter every phonon, it is 0.31 W/(m K), or 89% as much. That includes 0.14 W/(m K) of tunnelling, which was calculated again with the walls' scattering added to the modes' widths. Of the heat in those grains, tunnelling aside, half is carried below 22 cm⁻¹ and nine tenths below 100, and the lowest three branches carry 60%. With tunnelling, the conductivity within such a grain is 0.33 W/(m K) along a, 0.28 along b and 0.34 along c. Tunnelling isn't calculated again for the mean values without four-phonon scattering and with one isotope of each element, but is held at 0.14 W/(m K).", "By the fitted force constants, the lowest optical mode at Γ is 25 cm⁻¹, moving the atoms mostly along a, with 85% of its kinetic energy on Ag (68% on Ag2 and 17% on Ag1) and 13% on S; and the lowest mode of the waves that double the cell, at q = (1/2, 1/2, 0), is 22 cm⁻¹, with 84% of its kinetic energy on Ag (54% on Ag2 and 31% on Ag1) and 14% on S. Under 40 cm⁻¹ the fit can be off by tens of cm⁻¹, and can hide a weak instability. A mode can be low because its atoms are heavy, so these shares needn't show which atom is held most loosely.", "At 300 K its phonons are strongly damped. Heat then also shifts their frequencies, which is left out, and can change the value by a third or more.", "A separate calculation of its harmonic spectrum, by frozen waves, found no imaginary mode at its own wavevectors."]}, "run_times": {"this_property": ["Drawing of randomly displaced supercells: 2 s on 4 vCPUs (AMD EPYC).", "r²SCAN single point, 3 runs (80 atoms): from 3 s (6 k-points) to 4 s (2×2×2 k-mesh) on one H100 GPU, summing to 11 s.", "r²SCAN single point, 38 runs: from 6 s (48 atoms, 2×2×2 k-mesh) to 47 s (80 atoms, 12 k-points) on 16 vCPUs, summing to 13 min.", "r²SCAN single point, 49 runs: from 21 s (80 atoms, 3 k-points) to 2.3 min (80 atoms, 4 k-points) on 4 vCPUs, summing to 44 min.", "r²SCAN DFPT permittivity and Born charges with their ground state (16 atoms, 96 k-points, further k-points of its own for the field's response): 9 s on one H100 GPU.", "phono3py and FourPhonon, phonon Boltzmann transport with three-phonon scattering and randomly sampled four-phonon processes, after a fit of force constants to given forces (16 atoms, 441 three-phonon q-points): 3.0 min on 16 vCPUs (AMD EPYC).", "Together these used 7.1 vCPU-hours and 20 s of an H100."]}}